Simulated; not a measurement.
{"formula": "NaCeP2Se6", "space_group": "P2_1/c", "property": "a calculation that gave no result", "of": "relaxed structure and ground state", "method": {"name": "HSEsol", "program": "The DFT code and perhaps", "in_general": "The crystal is relaxed with density functional theory in a plane-wave PAW code, using HSEsol, a hybrid of PBEsol with a quarter of exact exchange at short range, with spin. DFT starts from a learned potential's guess (PET-MAD or PET-OMat) where that lies near the starting structure, and from the starting structure too where the guess goes far. A few collinear magnetic orders are tried wherever a moment survives, and the relaxation keeps the starting symmetry unless such an order lowers it. All this is at 0 K, for perfectly ordered crystals, without zero-point energy, spin–orbit coupling, a Hubbard U or long-range dispersion forces. Here r²SCAN relaxes each crystal first and searches its magnetic orders. HSEsol then relaxes it again on a coarser k-mesh, and its energy is corrected to the usual mesh by the change that r²SCAN shows between the two. In HSE06, where we tested it, that leaves an error of about 2 meV per atom in an insulator, and up to 20 in a metal. Where both functionals give a crystal no moments and a gap of over 0.15 eV, and r²SCAN shows that the coarser mesh displaces its structure, that is corrected in the same way."}, "notes": ["Its times may leave out other runs that it had begun."], "structure": {"relaxed_in": null, "starting_structure": "a measured one from the Crystallography Open Database", "before_relaxation": {"space_group": "P2_1/c", "cell": {"a": 12.142, "b": 7.698, "c": 11.74, "beta": 111.55}, "sites": [["Na", "4e", 0.1402, 0.1071, 0.3767], ["Ce", "4e", 0.3431, 0.6059, 0.5885], ["P", "4e", 0.1934, 0.6123, 0.249], ["P", "4e", 0.3186, 0.0991, 0.7478], ["Se", "4e", 0.0863, 0.5017, 0.3432], ["Se", "4e", 0.1132, 0.7015, 0.0594], ["Se", "4e", 0.2031, 0.2074, 0.1269], ["Se", "4e", 0.3101, 0.6794, 0.8541], ["Se", "4e", 0.4062, 0.1951, 0.9365], ["Se", "4e", 0.4485, 0.5257, 0.182]]}}, "notes_on_the_results": {"notes": ["It was stopped before it finished."]}, "run_times": {"this_calculation": ["The learned potential PET-MAD, first guess at the structure, which DFT may not use (40 atoms): 13 s on 4 vCPUs (Intel Xeon).", "r²SCAN single point, 20 runs: from 41 s (40 atoms, 18 k-points, light settings) to 48 min (80 atoms, 30 k-points, spin-polarised) on 16 vCPUs, summing to 2.0 h.", "r²SCAN single point, 3 runs (spin-polarised): from 6.0 min (40 atoms, 60 k-points) to 22 min (80 atoms, 30 k-points) on 32 vCPUs (AMD EPYC), summing to 35 min.", "r²SCAN relaxation (40 atoms, 24 k-points, spin-polarised, 8 steps): 13 min on 16 vCPUs (AMD EPYC).", "HSEsol single point, 2 runs (40 atoms, 2 k-points, spin-polarised): 34 to 47 min each on 16 vCPUs (AMD EPYC).", "PBEsol+U single point, with its SCF unconverged, 3 runs (40 atoms, 4 k-points, spin-polarised): 8.7 to 12 min each on 4 vCPUs, summing to 30 min.", "PBEsol+U single point (40 atoms, 4 k-points, spin-polarised): 6.1 min on 16 vCPUs (AMD EPYC).", "PBEsol+U single point (40 atoms, 4 k-points, spin-polarised): 3.7 min on 4 vCPUs (AMD EPYC).", "PBEsol+U search for the lowest filling of the orbitals (40 atoms, 4 k-points, spin-polarised, light settings): 4.0 min on 4 vCPUs (AMD EPYC).", "HSEsol relaxation, unfinished, 2 runs (40 atoms, 2 k-points, spin-polarised): 5.0 h each on 16 vCPUs (Intel Xeon).", "Together these used 240 vCPU-hours."]}}